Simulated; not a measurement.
{"title": "Diffusion of W through NbC, by Nb vacancies", "series": ["Guests in NbC, on the Nb site", "W in conducting carbides, on a metal's site"], "method": "Plane-wave PAW DFT in our DFT code, in a neutral periodic cell of the ideal crystal, of fixed size, at 0 K, with no zero-point energy or spin–orbit coupling. The learned potential PET-OMat-S 1.0 proposed starting structures, and gives none of the values. r²SCAN relaxed them with quicker settings: a 2×2×2 k-mesh, a smearing of 0.2 eV, coarser grids, larger cores for a host's late metals, and plane waves that fade out around 390 eV. r²SCAN's energies are single points at those structures, on a 5×5×5 mesh (interpolated from a coarser one) with that cutoff at 390 eV and a search for lower electronic and magnetic states, and are extrapolated from a smearing of 0.1 eV to none. PBEsol, RPBE and optB86b-vdW gave single points on the coarse mesh, with spin only where r²SCAN has moments and with those structures stretched to each one's own lattice, and take r²SCAN's correction for the mesh. HSE06 did likewise at r²SCAN's lattice, for r²SCAN's lowest form and highest saddle alone, though a hybrid on so coarse a mesh is unreliable in a conductor.", "search": "The potential found 26 forms and tried 136 paths between them. r²SCAN then made 16 relaxations, screened the saddles that could matter by single points, and made 8 climbing-image elastic bands, from bent starts. No saddle's vibrations were calculated. The search allows one vacancy, within 5.8 Å of the guest, and at most one host atom on a wrong site, so it leaves out clusters of vacancies. This is diffusion through the perfect lattice, while in a real film grain boundaries are often much faster.", "definitions": "The migration barrier is the highest saddle of the lowest path found on which the guest can travel without end, over the defect's lowest form. The pair has to travel as a whole, so the vacancy must also get round the guest, or leave it and come back. A binding energy is positive where the two attract. The activation energies are the highest saddle over the lone guest on its site, with and without the cost of making the vacancy, and hold at low temperature while few guests are paired. But where a vacancy costs less than the binding energy, most guests on these sites are paired in equilibrium, so the one with equilibrium vacancies counts from the pair, and equals the migration barrier. Clusters aren't allowed for. A guest that prefers another sort of site has to pay that difference too. A removed host atom goes to a reservoir at either of two limits. Each is where the host meets that pure element (body-centred cubic Nb; diamond) or, if that comes first, where the other element's vacancies cost nothing. Each method has its own limits, which are named as in r²SCAN. These are outer bounds, which ignore antisites, the host's other compounds and any that the guest would form. A relaxation volume is by how much the defect would swell a free crystal, and directions are on the conventional cell's three axes.", "known_errors": "Against measurements, the main method's activation energies with equilibrium vacancies, taken at a pure element's chemical potential or midway between the two and not at these records' narrower limits, were 51% off on average (2.25 eV, and at worst 101% too high, for Mo in MoSi₂) for 10 cases in TiC, ZrC, NbC, NiAl, MoSi₂, TiSi₂, CoSi₂ and TiN, and 9 were too high. That misses our mark for the values. The other functionals erred alike. The cell's size and the search's limits explain a part. The rest, which wasn't tested, is probably that real samples are off stoichiometry, and diffuse by clusters of defects or along boundaries. So diffusion in a real film may be many decades faster. The barrier wasn't checked apart from the other terms. In tests, a final mesh 1.6 times as dense moved 9 barriers by 0.01 eV on average (0.4% of their size, and 0.03 eV at most), and 21 vacancies' formation energies by 0.03 eV on average (1.4% of their size, and 0.13 eV at most). Cells of twice the size moved 14 barriers by 0.09 eV on average (3.0% of their size, and 0.39 eV at most), and 12 vacancies' formation energies by 0.07 eV on average (2.3% of their size, and 0.29 eV at most). VASP in our DFT code's place moved 7 barriers by 0.01 eV on average (0.3% of their size, and 0.02 eV at most), and 4 vacancies' formation energies by 0.01 eV on average (0.3% of their size, and 0.02 eV at most). The search can miss a lower path or form. Of 53 routes that a test searched again, twice as hard and with other potentials, 4 ended with a saddle or a resting form over 0.1 eV lower, and 2 with one that much higher, by up to 23% of the barrier. Binding energies are less sure in proportion. The denser mesh moved 7 of them by 0.03 eV on average (9% of their size, and 0.06 eV at most), and the larger cells moved 10 by 0.04 eV (10%, and 0.14 eV at most).", "host": {"name": "NbC", "structure": "rock salt", "space_group": "Fm-3m (225)", "r²SCAN lattice constants, Å": [4.482, 4.482, 4.482], "r²SCAN bulk modulus, GPa": 311, "supercell": "128 sites, at least 12.68 Å from their images", "formation energy, eV per atom": {"r²SCAN": -0.69, "PBEsol": -0.63, "RPBE": -0.61, "optB86b-vdW": -0.65}, "r²SCAN mean Bader charges, e": {"Nb": 1.85, "C": -1.85}, "r²SCAN chemical potentials, in eV from the pure elements'": {"Nb-rich (where C vacancies cost nothing)": {"Nb": -1.32, "C": -0.06}, "C-rich": {"Nb": -1.38, "C": 0.0}}}, "values": {"migration barrier, eV": {"r²SCAN": 4.62, "PBEsol": 5.03, "RPBE": 4.55, "optB86b-vdW": 4.86, "HSE06": 4.61}, "vacancy's formation energy, eV": {"against pure Nb": {"r²SCAN": 4.43, "PBEsol": 4.94, "RPBE": 4.22, "optB86b-vdW": 4.68}, "Nb-rich (where C vacancies cost nothing)": {"r²SCAN": 3.11, "optB86b-vdW": 3.5}, "C-rich": {"r²SCAN": 3.04, "optB86b-vdW": 3.38}}, "activation energy with equilibrium vacancies, eV": {"Nb-rich (where C vacancies cost nothing)": {"r²SCAN": 7.51, "optB86b-vdW": 8.13}, "C-rich": {"r²SCAN": 7.45, "optB86b-vdW": 8.01}}, "binding energy of the lowest pair, eV": {"r²SCAN": 0.22, "PBEsol": 0.23, "RPBE": 0.23, "optB86b-vdW": 0.23}, "activation energy at a fixed concentration of vacancies, eV": {"r²SCAN": 4.41, "PBEsol": 4.81, "RPBE": 4.32, "optB86b-vdW": 4.63}, "r²SCAN binding energy of a pair 5.49 Å apart, partly with the quicker settings, eV": 0.04, "the path's highest hop that moves the guest": {"in which": "the guest moves 2.86 Å", "its top over the lowest pair, eV": {"r²SCAN": 4.51, "PBEsol": 4.95, "RPBE": 4.44, "optB86b-vdW": 4.74}}, "directions": "That barrier is for travel in all three dimensions.", "agreement": "r²SCAN, PBEsol, RPBE and optB86b-vdW put the migration barrier from 4.55 to 5.03 eV, a spread of 10% of r²SCAN's value."}, "rates": {"about": "Each is log₁₀ of a rate in s⁻¹, as ν exp(−E/kT) with that functional's energy. ν is 5 THz, the frequency in a sine-shaped well of the limiting hop's r²SCAN height, length and mass. That leaves out the entropy and the number of equivalent hops, which can add two or more decades, and an error of 0.1 eV is 0.75 decades at 400 °C.", "one pair's passages over the highest saddle": {"100 °C": {"r²SCAN": -49.7, "PBEsol": -55.3, "RPBE": -48.8, "optB86b-vdW": -52.9}, "400 °C": {"r²SCAN": -21.9, "PBEsol": -25.0, "RPBE": -21.4, "optB86b-vdW": -23.7}, "800 °C": {"r²SCAN": -9.0, "PBEsol": -10.9, "RPBE": -8.7, "optB86b-vdW": -10.1}}}, "the lowest form, in r²SCAN": {"form": "The guest is on a site of Nb, 0.16 Å from its centre. Empty site: Nb (3.0 Å from the guest).", "guest's nearest atoms' distances, Å": {"C": [2.1, 2.1, 2.18, 2.23, 2.32, 2.32]}, "guest's Bader charge, e": 1.75, "guest's Bader volume, Å³": 11.7, "guest's moment, μB": 0.0, "relaxation volume, Å³": -5.2, "atoms around the guest (x y z from it, Å)": "C 0.03 2.09 -0.12; C 0.03 -0.12 2.09; C -2.18 -0.11 -0.11; C 2.23 -0.11 -0.11; C 0.03 -0.10 -2.32; C 0.03 -2.32 -0.10; Nb -2.16 -0.05 2.11; Nb -2.16 2.11 -0.05; Nb 2.22 -0.06 2.12; Nb 2.22 2.12 -0.06; Nb 0.03 2.11 -2.40; Nb 0.03 -2.40 2.11; Nb -2.22 -2.34 -0.12; Nb -2.22 -0.12 -2.34; Nb 2.28 -2.36 -0.11; Nb 2.29 -0.11 -2.36; Nb 0.03 -2.33 -2.33"}, "the highest saddle, in r²SCAN": {"on a hop in which": "an atom of Nb moves 3.02 Å", "that atom's nearest atoms' distances, Å": {"C": [1.97, 1.99, 2.21, 2.22]}, "guest's nearest atoms' distances, Å": {"C": [2.07, 2.09, 2.1, 2.31, 2.32, 2.45]}, "guest's Bader charge, e": 1.59, "guest's Bader volume, Å³": 11.6, "guest's moment, μB": 0.0, "relaxation volume, Å³": 3.4, "atoms around the guest (x y z from it, Å)": "C -0.17 -2.06 0.17; C -0.17 0.17 -2.08; C 2.08 0.17 0.17; C -2.28 0.28 0.29; C -0.28 0.27 2.29; C 0.06 2.44 -0.07; Nb -1.27 1.98 1.31; Nb 2.08 0.15 -2.07; Nb 2.10 -2.09 0.18; Nb -0.18 -2.12 -2.10; Nb -0.18 -2.00 2.44; Nb -2.43 -2.02 0.18; Nb 2.05 0.27 2.41; Nb -2.42 0.27 -2.04; Nb 2.12 2.44 0.21; Nb -0.21 2.47 -2.12"}, "path": {"about": "Energies here are r²SCAN's with the quicker settings, over form A, which is the lowest with the final ones. These hops can be repeated without end, and each round advances the guest by 1.58 Å along [1 0 -1] on average.", "forms": {"A": {"energy, eV": 0.0, "form": "The guest is on a site of Nb, 0.16 Å from its centre. Empty site: Nb (3.0 Å from the guest)."}}, "hops": [{"from": "A", "to": "A", "in which": "an atom of Nb moves 3.02 Å", "top, eV": 4.44}, {"from": "A", "to": "A", "in which": "the guest moves 2.86 Å", "top, eV": 4.34}]}, "notes_on_the_results": {"doubts": ["In PBEsol and RPBE, unlike r²SCAN, this ideal crystal would gain by forming vacancies or its elements at any chemical potentials, so they have no values at the limits. In PBEsol that may come only from a slight distortion of the perfect supercell."]}, "run_times": ["r²SCAN relaxation of the perfect supercell, in our DFT code (128 atoms): 99 s on 16 vCPUs (AMD EPYC).", "r²SCAN single points at the full cutoff, on the fine mesh with a search for lower electronic states, and on the coarse mesh, in our DFT code, 7 runs (127 to 128 atoms): 576 to 1,324 s each on 16 vCPUs (AMD EPYC, AMD EPYC 9755, Intel Xeon).", "single points in PBEsol, RPBE, optB86b-vdW, in our DFT code, 4 runs (127 to 128 atoms): 96 to 730 s each on 8 vCPUs (AMD EPYC, Intel Xeon).", "relaxations of a reference crystal or molecule in each functional, in our DFT code, 8 runs (1 to 8 atoms): 4 to 11 s each on 8 vCPUs (AMD EPYC).", "a search for forms and paths with the learned potential PET-OMat-S 1.0, which only proposes structures (127 atoms): 1,414 s on 8 vCPUs (AMD EPYC).", "a stretch of the search for the lowest path, which is many r²SCAN relaxations and elastic bands, in our DFT code, 2 runs (127 atoms): 528 to 3,050 s each on 16 vCPUs (AMD EPYC).", "single points in HSE06, in our DFT code (127 atoms): 752 s on 32 vCPUs (AMD EPYC).", "a search for single sites' forms with the learned potential PET-OMat-S 1.0, which only proposes structures, 2 runs (127 to 128 atoms): 51 to 439 s each on 4 vCPUs (AMD EPYC).", "r²SCAN relaxations of one site, in our DFT code, 2 runs (127 to 128 atoms): 193 to 807 s each on 8 vCPUs (AMD EPYC)."]}